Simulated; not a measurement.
{"formula": "BaCa2Pd9", "space_group": "R-3m", "property": "relaxed structure and formation energy", "method": {"name": "r²SCAN", "program": "dft", "known_error": "On alloys and other crystals with few anions or none in our tests, it missed measured formation enthalpies by 0.05 eV per atom and volumes by 1.5% on average. Its competing phases and elements may have used any of our builds. Put on one zero, their energies agreed within 0.13 meV per atom in nine of ten, but about one magnetic run in fifty ended in another state."}, "notes": ["A learned potential took the relaxation's first steps, and DFT finished it. No distortion of lower symmetry was looked for, except any that an order of spins or orbitals brings, so the crystal may be unstable against one.", "The hull is built from a list of measured and predicted phases of these elements, in the same method. Most of those were relaxed by a learned potential and then loosely by DFT, which in a few left the potential's cell as it was.", "In our tests the cohesive energies of 22 transition metals missed by 0.4 eV per atom on average, and a compound carries its elements' errors in proportion.", "The states at the Fermi level are averaged over about 0.1 eV.", "A label such as Pd1 counts that element's sites, in the structure's order.", "The formation energy is relative to bcc Ba, fcc Ca and fcc Pd (ferromagnetic in r²SCAN, unlike the real metal; the moments lower that metal by about 10 meV per Pd atom).", "Our list of phases has no other structure of this formula, so none was compared."], "values": {"formation_energy_eV_per_atom": -0.563, "energy_above_hull_meV_per_atom": 0, "cohesive_energy_eV_per_atom": 4.15, "band_gap_eV": 0.0, "states_at_fermi_level_per_eV_per_atom": 0.76, "unenhanced_sommerfeld_coefficient_mJ_per_K2_per_mol_of_atoms": 1.79, "density_g_per_cm3": 8.58, "volume_Å3_per_atom": 18.95, "magnetic_order": "none", "dimensions_of_bonding": 3, "is_polar": false, "nearest_neighbours_Å": {"Pd–Pd": 2.67, "Ca–Pd": 3.1, "Ba–Pd": 3.14}, "neighbours": {"Ba": "18 Pd (6 at 3.14 and 12 at 3.55 Å) and 2 Ca at 3.76 Å", "Ca": "12 Pd (6 at 3.10, 3 at 3.21 and 3 at 3.23 Å), 3 Ca at 3.42 Å and 1 Ba at 3.76 Å", "Pd1": "6 Pd at 2.67 Å and 6 Ca at 3.21 Å [icosahedron]", "Pd2": "9 Pd (3 at 2.75, 3 at 2.79 and 3 at 3.14 Å) and 3 Ba at 3.14 Å", "Pd3": "7 Pd at 2.67 to 2.79 Å, 3 Ca (2 at 3.10 and 1 at 3.23 Å) and 2 Ba at 3.55 Å [icosahedron]"}, "lowest_mixture_of_other_formulas": [{"formula": "CaPd3", "space_group": "R-3m", "share_of_atoms": 0.667, "formation_energy_eV_per_atom": -0.571, "structure_is_by_analogy": true}, {"formula": "BaPd3", "space_group": "R-3m", "share_of_atoms": 0.333, "formation_energy_eV_per_atom": -0.511, "structure_is_from": "OQMD"}], "energy_above_that_mixture_meV_per_atom": -12}, "structure": {"cell": {"a": 5.442, "c": 26.607}, "sites": [["Ba", "3a", 0, 0, 0], ["Ca", "6c", 0, 0, 0.1412], ["Pd", "3b", 0, 0, 0.5], ["Pd", "6c", 0, 0, 0.3325], ["Pd", "18h", 0.1654, 0.8346, 0.2476]], "relaxed_in": "r²SCAN", "before_relaxation": {"source": "a calculated one from the Alexandria database", "space_group": "R-3m", "cell": {"a": 5.504, "c": 26.785}, "sites": [["Ba", "3a", 0, 0, 0], ["Ca", "6c", 0, 0, 0.1412], ["Pd", "3b", 0, 0, 0.5], ["Pd", "6c", 0, 0, 0.3327], ["Pd", "18h", 0.1652, 0.8348, 0.2475]]}}, "notes_on_the_results": {"notes": ["The relaxed crystal is itself among the listed phases, one from Alexandria.", "No lower state came from starting with parallel or opposed spins."]}, "run_times": {"relaxation_and_ground_state": ["The learned potential PET-MAD, first guess at the structure, which DFT may not use (12 atoms): 11 s on 4 vCPUs (Intel Xeon).", "r²SCAN single point, 10 runs (12 atoms): from 10 s (196 k-points, light settings) to 37 s (196 k-points, spin-polarised, light settings) on 4 vCPUs, summing to 4.0 min.", "r²SCAN single point, 2 runs (12 atoms, 196 k-points, spin-polarised, light settings): 23 to 25 s each on 16 vCPUs (AMD EPYC).", "r²SCAN relaxation, 2 runs (12 atoms, 4 steps): 8 s (196 k-points) and 13 s (500 k-points) on 16 vCPUs (AMD EPYC).", "r²SCAN single point with band energies (12 atoms, 196 k-points, bands at 98 k-points): 10 s on 16 vCPUs (AMD EPYC).", "Together these used 38 vCPU-minutes."]}}